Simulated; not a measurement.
{"stack_from_the_bottom_up": "W(110) | about 10 Å of melt-quenched W2C | W(110)", "subject": "The electrical resistance and the adhesion of a thin melt-quenched film between two conductors, as at the floor of a via in a chip's wiring.", "series": ["Conductors on both sides of about 10 Å of melt-quenched W2C (what changes is the conductor)", "Liners between two crystals of W(110) (what changes is the liner, which is one sheet, a film of about 1 nm, or a few such films)"], "method": {"structure": "Plane-wave PAW r²SCAN in our DFT code, at 0 K, with a smooth cutoff centred on 450 eV and no spin–orbit coupling. The slab has 186 atoms and 85 Å², with vacuum beyond it and a dipole correction. Its crystals share one plane lattice, at which each bulk was relaxed along the normal. Each lead's outer planes keep that bulk's spacing, and the upper ones move as one block. The rest was relaxed with 10 k-points in the plane and 0.2 eV of Gaussian smearing, without spin.", "search": "The film's atoms were placed at random and heated to 5250 K between frozen leads, at a chosen density, on the learned potential PET-MAD-XS. It was cooled at once or within up to 7 ps (with every mass set to 40 u), and then briefly warmed to 700 K with the leads and its thickness free. Of 45 such quenches, PET-MAD picked the lowest that kept both leads whole and were nowhere much ordered, or else the least ordered. r²SCAN relaxed 3, which can order one further, and its lowest is given. So they're small samples of a very fast quench, chosen against order, and neither the film's lowest form nor a deposited film.", "resistance": "Landauer transmission at zero bias between two semi-infinite perfect crystals, from plane-wave PAW DFT in our DFT code, in r²SCAN, PBEsol, LAK (the meta-GGA of Lebeda, Aschebrock and Kümmel) and PBEsol+SOC (with spin–orbit coupling), all on one structure. The junction's potential comes from a slab of 306 atoms, with about 15 Å or more of each crystal, k-points that span 38 Å or more, a Gaussian smearing of 0.1 eV and no search for lower electronic states. Each crystal's potential comes from a bulk run of its own. The plane waves fade out smoothly around 390 eV in r²SCAN, 390 eV in PBEsol, 570 eV in LAK and 390 eV in PBEsol+SOC. The conductance per area, G, is averaged over the electrons' energies at 300 K, with the atoms at rest, and is summed over 62 inequivalent k-points in r²SCAN, on a fixed mesh of 12×10. With G₁ and G₂ the perfect crystals' ballistic conductances, the specific resistance is 1/G − (1/G₁ + 1/G₂)/2, a formula that takes the arriving electrons' directions to be randomised. 1 fΩ m² is 10⁻¹⁵ Ω m².", "adhesion": "The stack is parted at the weakest rigid cut that was found, which may run through the film, along one of its faces or just inside a lead. The rigid work of separation leaves each half's atoms as they were. The potentials ranked 59 partings, and r²SCAN their best. The relaxed work is the same cut's, and is lowered by any energy that the quenched film frees by rearranging, so that cut or another may relax to much less. The whole film is also parted rigidly from each lead, which strips off any of its light atoms that have bonded to that lead, and can leave one with no neighbour. Each half keeps the stack's plane lattice, and for the relaxed work was shaken and relaxed by r²SCAN, with no search for reconstructions. The energies are single points with 20 k-points and 0.15 eV of smearing, extrapolated to none, each with a search for lower electronic states, which tries other magnetic orders in r²SCAN only. PBEsol and RPBE use r²SCAN's structures, scaled evenly to their own mean volume of the two leads."}, "checks_and_errors": {"resistance": "This method missed its lab check. On sharp joins of 27 pairs of elemental metals, the main method differed from the resistances measured in cold, mostly sputtered multilayers by a factor of 1.8 on average, with 16 too high, and several off by over threefold. A magnet counted by a quarter of the sum of its two spins' resistances. Without the 4 pairs that mix most in those samples the mean factor was 1.6. Where two pairs' measurements differ by over 75%, it ordered them rightly 83% of the time. Through a layer of h-BN it was many orders of magnitude under the one measurement, whose transferred sheet may not have been in clean contact. We found no usable measurement for a conducting liner, a residue or a compound's join. As a second code, SIESTA with TBtrans repeated 88 of our smaller junctions in PBEsol, on the same structures and by the same formula. Of those, 53 had a liner or residue, and 81 were drawn at random. It gave no result on 2 more. It hadn't finished 2 more. Our DFT code's whole resistance differed from SIESTA's by a median 1.9%, and by at most 17%.", "adhesion": "Works of adhesion missed our lab check, on 12 similar pairs, nearly all with Cu. Clean cells at 0 K differed from the measurements, most of which were made hot, by 99% of their size on average (10 too high).", "our_tests_of_these_stacks": "In 12 stacks without a quenched film, longer leads with refined k-points moved the resistance by under 4%, but by 9% through graphene, and in eight denser k-points moved the work by under 1%. The other samples show how much the arrangement matters. No wider repeat or slower quench was tried.", "limits": "Each sample is one small periodic patch, whose atoms are at rest. Semilocal functionals can make an oxide or a nitride conduct too well."}, "layers_in_r²SCAN": {"lower W": {"crystal": "bcc", "surface_cells": 12, "principal_strains_in_the_plane_percent": [0.0, 0.0], "strain_along_the_normal_percent": 0.0}, "W2C": {"atoms": {"W": 44, "C": 22}, "atoms_per_nm2": 77.5, "range_of_their_heights_A": 9.21}, "upper W": {"crystal": "bcc", "surface_cells": 12, "principal_strains_in_the_plane_percent": [0.0, 0.0], "strain_along_the_normal_percent": 0.0, "least_angle_between_its_closest_rows_and_those_of_the_crystal_below_deg": 0}}, "resistance": {"by_method": {"r²SCAN": {"specific_resistance_fOhm_m2": 3.07, "conductance_per_fOhm_m2": 0.2315, "perfect_crystal's_ballistic_conductance_per_fOhm_m2": 0.801, "percent_of_channels_reflected": 71.1, "change_in_the_resistance_on_every_other_k_point_percent": -0.4}, "PBEsol": {"specific_resistance_fOhm_m2": 2.85, "conductance_per_fOhm_m2": 0.2518, "perfect_crystal's_ballistic_conductance_per_fOhm_m2": 0.89, "percent_of_channels_reflected": 71.7, "change_in_the_resistance_on_every_other_k_point_percent": -1.5}, "LAK": {"specific_resistance_fOhm_m2": 3.33, "conductance_per_fOhm_m2": 0.2103, "perfect_crystal's_ballistic_conductance_per_fOhm_m2": 0.7, "percent_of_channels_reflected": 70.0, "change_in_the_resistance_on_every_other_k_point_percent": -0.6}, "PBEsol+SOC": {"specific_resistance_fOhm_m2": 3.13, "conductance_per_fOhm_m2": 0.2236, "perfect_crystal's_ballistic_conductance_per_fOhm_m2": 0.743, "percent_of_channels_reflected": 69.9, "change_in_the_resistance_on_every_other_k_point_percent": -1.4}}, "range_across_methods_as_percent_of_their_mean": 15.5, "what_it_adds_to_a_via_of_10_by_10_nm_in_r²SCAN_ohm": 30.7}, "adhesion": {"the weakest cut": {"rigid_work_of_separation_J_m2": {"r²SCAN": 5.83, "PBEsol": 6.09, "RPBE": 5.09}, "relaxed_work_of_separation_J_m2": {"r²SCAN": 4.71, "PBEsol": 5.01, "RPBE": 4.04}, "where": "The cut parts the whole film cleanly from the upper lead.", "work_functions_of_the_relaxed_faces_in_r²SCAN_eV": {"lower half": 4.62, "upper half": 4.85}, "bonds_that_formed_on_parting": {"C-C": 1}}, "lower W | W2C": {"rigid_work_of_parting_the_whole_film_from_that_lead_J_m2": {"r²SCAN": 6.85, "PBEsol": 7.04, "RPBE": 6.0}}, "W2C | upper W": {"rigid_work_of_parting_the_whole_film_from_that_lead_J_m2": {"r²SCAN": 5.83, "PBEsol": 6.09, "RPBE": 5.09}}}, "other_samples": [{"r²SCAN_energy_over_the_given_form_J_m2": 0.352, "r²SCAN_specific_resistance_fOhm_m2": 3.27, "r²SCAN_rigid_work_of_separation_J_m2": 5.31, "r²SCAN_relaxed_work_of_separation_J_m2": 3.6, "notes": ["The film is disordered, apart from any layering.", "The cut leaves 34 W + 15 C of the film below it and 10 W + 7 C above.", "As the halves relaxed, 11 of the film's 66 atoms moved by over 0.5 Å, and the furthest went 2.0 Å."]}, {"r²SCAN_energy_over_the_given_form_J_m2": 0.384, "r²SCAN_specific_resistance_fOhm_m2": 3.46, "r²SCAN_rigid_work_of_separation_J_m2": 5.9, "r²SCAN_relaxed_work_of_separation_J_m2": 4.97, "notes": ["The film is disordered, apart from any layering.", "The cut parts the whole film cleanly from the upper lead.", "As the halves relaxed, 6 of the film's 66 atoms moved by over 0.5 Å, and the furthest went 1.0 Å."]}], "with_copper_for_comparison": {"Cu(111) | about 10 Å of melt-quenched W2C | Cu(111)": {"specific_resistance_fOhm_m2": {"r²SCAN": 2.31, "PBEsol": 2.24, "LAK": 2.4}, "rigid_work_of_separation_J_m2": {"r²SCAN": 3.12, "PBEsol": 3.26, "RPBE": 2.25}, "notes": ["The cut leaves the film whole, and tears 14 Cu from the upper lead (whose planes have 14)."]}}, "bonds_and_charges_in_r²SCAN": {"W2C": {"its_atoms": {"W": {"atoms": 44, "mean_bader_charge_e": 0.64}, "C": {"atoms": 22, "mean_bader_charge_e": -1.5}}, "their_neighbours": {"C-C": {"shortest_A": 1.48, "within_1.82_A": {"for_each_atom": 0.2, "mean_A": 1.51}}, "C-W": {"shortest_A": 1.97, "within_2.65_A": {"for_each_atom": 6.0, "mean_A": 2.21}}, "W-C": {"shortest_A": 1.97, "within_2.65_A": {"for_each_atom": 2.6, "mean_A": 2.2}}, "W-W": {"shortest_A": 2.57, "within_3.48_A": {"for_each_atom": 11.3, "mean_A": 2.94}}}, "the_leads'_atoms_that_it_touches_beyond_that_range": {"W": {"atoms": 24, "mean_bader_charge_e": 0.19}}}, "the leads' deeper relaxed planes": {"lower W": {"W": {"atoms": 24, "mean_bader_charge_e": 0.02}}, "upper W": {"W": {"atoms": 24, "mean_bader_charge_e": 0.01}}}, "net_bader_charge_e_per_nm2": {"lower W": 2.8, "W2C": -5.7, "upper W": 2.9}}, "notes": ["The film is disordered, apart from any layering: in its most ordered slice of 16 heavy atoms, the strongest Bragg peak off the normal has 0.83 of a lattice's amplitude, against 0.72 for random places.", "Of its 22 C atoms, the lower lead bonds to 4 and the upper to 5. So its formula is only what was put in, and its own metal has less C to itself than in bulk W2C.", "As the halves relaxed, 7 of the film's 66 atoms moved by over 0.5 Å, and the furthest went 1.3 Å."], "structure": {"about": "The relaxed slab. Its first 24 atoms and its next 24 are perfect crystal, which the lower and the upper lead continue.", "cell_A": [[8.9632, 0.0, 0.0], [-4.4816, 9.507, 0.0], [0.0, 0.0, 44.0]], "atoms_A": [["W", 4.482, 3.169, 8.741], ["W", 6.722, 1.584, 8.741], ["W", 0.0, 0.0, 8.741], ["W", -2.241, 7.922, 8.741], ["W", 0.0, 6.338, 8.741], ["W", 2.241, 4.753, 8.741], ["W", 2.241, 1.584, 8.741], ["W", 4.482, 0.0, 8.741], ["W", 2.241, 7.922, 8.741], ["W", 4.482, 6.338, 8.741], ["W", -2.241, 4.753, 8.741], ["W", 0.0, 3.169, 8.741], ["W", 4.482, 1.584, 6.5], ["W", 6.722, 0.0, 6.5], ["W", 4.482, 7.922, 6.5], ["W", -2.241, 6.338, 6.5], ["W", 0.0, 4.753, 6.5], ["W", 2.241, 3.169, 6.5], ["W", 2.241, 0.0, 6.5], ["W", 0.0, 7.922, 6.5], ["W", 2.241, 6.338, 6.5], ["W", 4.482, 4.753, 6.5], ["W", 6.722, 3.169, 6.5], ["W", 0.0, 1.584, 6.5], ["W", 6.128, 3.315, 34.139], ["W", -0.594, 1.731, 34.139], ["W", 1.647, 0.146, 34.139], ["W", -0.594, 8.069, 34.139], ["W", 1.647, 6.484, 34.139], ["W", 3.888, 4.9, 34.139], ["W", 3.888, 1.731, 34.139], ["W", 6.128, 0.146, 34.139], ["W", 3.888, 8.069, 34.139], ["W", -2.835, 6.484, 34.139], ["W", -0.594, 4.9, 34.139], ["W", 1.647, 3.315, 34.139], ["W", 6.128, 4.9, 36.38], ["W", -0.594, 3.315, 36.38], ["W", 1.647, 1.731, 36.38], ["W", 3.888, 0.146, 36.38], ["W", 1.647, 8.069, 36.38], ["W", 3.888, 6.484, 36.38], ["W", 3.888, 3.315, 36.38], ["W", 6.128, 1.731, 36.38], ["W", 8.369, 0.146, 36.38], ["W", -2.835, 8.069, 36.38], ["W", -0.594, 6.484, 36.38], ["W", 1.647, 4.9, 36.38], ["W", 4.422, 7.972, 15.419], ["W", -2.332, 6.408, 15.473], ["W", -0.052, 4.732, 15.45], ["W", 2.275, 3.214, 15.6], ["W", 4.471, 1.574, 15.462], ["W", 2.235, 9.492, 15.383], ["W", 2.296, 6.286, 15.457], ["W", 4.539, 4.74, 15.434], ["W", 6.737, 3.144, 15.393], ["W", 0.064, 1.585, 15.487], ["W", -2.23, 9.482, 15.582], ["W", 0.053, 7.819, 15.514], ["W", 4.478, 6.336, 13.212], ["W", -2.233, 4.765, 13.216], ["W", 0.021, 3.157, 13.221], ["W", 2.25, 1.588, 13.253], ["W", -0.019, 9.496, 13.251], ["W", 2.232, 7.914, 13.201], ["W", 2.246, 4.737, 13.236], ["W", 4.478, 3.16, 13.216], ["W", 6.723, 1.58, 13.191], ["W", 0.013, 0.009, 13.222], ["W", -2.239, 7.941, 13.242], ["W", -0.001, 6.336, 13.229], ["W", 4.481, 4.748, 10.985], ["W", 6.725, 3.168, 10.982], ["W", 0.005, 1.584, 10.985], ["W", 2.243, 0.002, 10.99], ["W", -0.006, 7.922, 10.991], ["W", 2.24, 6.331, 10.987], ["W", 2.242, 3.164, 10.989], ["W", 4.479, 1.581, 10.99], ["W", 6.72, -0.001, 10.982], ["W", 4.485, 7.926, 10.985], ["W", -2.242, 6.339, 10.989], ["W", 0.003, 4.752, 10.987], ["W", 1.703, 8.145, 27.483], ["W", 3.859, 6.501, 27.307], ["W", 6.123, 4.893, 27.394], ["W", -0.606, 3.336, 27.464], ["W", 1.583, 1.802, 27.515], ["W", 3.896, 0.092, 27.575], ["W", -0.527, 6.481, 27.296], ["W", 1.658, 4.99, 27.44], ["W", 3.808, 3.294, 27.353], ["W", 6.151, 1.76, 27.426], ["W", 8.386, 0.212, 27.411], ["W", -2.809, 8.052, 27.296], ["W", 6.147, 0.153, 29.69], ["W", 3.913, 8.064, 29.626], ["W", -2.84, 6.49, 29.618], ["W", -0.609, 4.919, 29.645], ["W", 1.643, 3.336, 29.681], ["W", 3.882, 1.725, 29.691], ["W", -0.594, 8.027, 29.7], ["W", 1.652, 6.482, 29.657], ["W", 3.894, 4.905, 29.624], ["W", 6.104, 3.319, 29.656], ["W", -0.606, 1.744, 29.674], ["W", 1.638, 0.129, 29.659], ["W", 6.126, 1.738, 31.9], ["W", 8.376, 0.147, 31.895], ["W", -2.839, 8.066, 31.894], ["W", -0.596, 6.486, 31.891], ["W", 1.647, 4.906, 31.89], ["W", 3.884, 3.326, 31.897], ["W", 3.885, 0.144, 31.905], ["W", 1.658, 8.071, 31.898], ["W", 3.892, 6.487, 31.877], ["W", 6.127, 4.905, 31.88], ["W", -0.598, 3.323, 31.892], ["W", 1.645, 1.733, 31.895], ["W", -0.631, 3.235, 22.594], ["W", 4.506, 3.163, 17.724], ["W", 4.356, 7.783, 20.198], ["W", 0.888, 1.998, 20.415], ["W", 0.082, 3.078, 17.797], ["C", 2.002, 2.786, 25.353], ["W", 1.799, 2.434, 23.124], ["W", -3.125, 8.163, 22.8], ["W", 4.026, 1.842, 20.277], ["C", 1.58, 0.636, 21.941], ["C", -2.21, 9.001, 17.801], ["C", 0.297, 8.612, 24.386], ["C", 5.423, 3.412, 21.172], ["W", 0.973, 5.443, 22.771], ["W", 3.004, 4.817, 24.813], ["W", -0.971, 7.034, 24.272], ["C", 2.976, 4.782, 17.103], ["W", 6.529, 5.103, 22.401], ["W", 3.984, 8.35, 25.123], ["W", -2.069, 9.233, 20.164], ["W", 2.238, 1.681, 17.878], ["C", 5.418, 1.576, 18.889], ["W", 1.836, 6.775, 20.36], ["C", -0.815, 6.271, 16.863], ["C", -1.496, 5.378, 25.66], ["W", 0.996, 5.726, 17.772], ["C", 4.312, 1.29, 26.072], ["W", 0.13, 0.017, 18.156], ["W", 6.138, 0.484, 25.072], ["W", -1.924, 6.997, 18.677], ["W", 4.122, 2.498, 24.526], ["W", 1.859, 9.494, 20.01], ["C", -2.821, 6.949, 20.919], ["W", 3.426, 6.822, 22.74], ["W", 1.397, 8.415, 22.586], ["C", 4.893, 4.146, 25.763], ["W", -2.095, 4.581, 17.642], ["C", -2.82, 8.023, 24.991], ["W", 1.61, 7.063, 25.124], ["W", 2.397, 8.087, 17.61], ["W", 4.409, 6.319, 17.668], ["W", 0.328, 4.453, 25.091], ["W", 5.466, 5.114, 19.938], ["W", 5.766, 1.923, 22.533], ["W", 5.556, 6.009, 24.916], ["W", -0.217, 4.728, 20.132], ["W", 4.395, 0.028, 17.789], ["W", -0.784, 7.142, 21.451], ["C", 8.33, 0.564, 20.168], ["C", -3.085, 7.985, 17.063], ["C", 1.364, 3.825, 21.4], ["C", 7.398, 1.682, 23.774], ["W", 3.574, 0.218, 22.92], ["W", 8.278, 0.409, 22.275], ["W", 3.596, 4.063, 21.98], ["W", 7.034, 2.673, 20.04], ["C", 3.583, 5.737, 20.592], ["W", 2.573, 4.172, 19.338], ["C", -0.045, 6.822, 19.509], ["W", 6.739, 3.417, 24.926], ["C", 0.765, 7.875, 18.857], ["W", -0.021, 1.725, 25.119], ["C", -0.018, 9.324, 21.082], ["W", 2.296, 0.46, 25.282], ["W", 6.873, 1.524, 17.482], ["C", 4.554, 5.197, 23.348]]}, "run_times": ["r²SCAN relaxation of a bulk crystal, in our DFT code (1 atoms): 5 s on 8 vCPUs (AMD EPYC).", "r²SCAN relaxation of the bulk crystals on their common plane lattice, in our DFT code (1 atoms): 10 s on 16 vCPUs (AMD EPYC).", "melting and quenching of the film with the learned potentials PET-MAD-XS and PET-MAD (186 atoms): 1,092 s on 16 vCPUs (AMD EPYC).", "r²SCAN relaxation of the stack, in our DFT code (186 atoms): 1,293 s on 32 vCPUs (AMD EPYC 9755).", "r²SCAN relaxation of the stack, in our DFT code, 2 runs (186 atoms): 53 s each on one H100.", "r²SCAN single point, in our DFT code, 3 runs (186 atoms): 2,989 to 7,364 s each on 32 vCPUs (Intel Xeon).", "search for the weakest rigid cut with the learned potentials PET-MAD-XS and PET-MAD, 3 runs (186 atoms): 144 to 161 s each on 16 vCPUs (AMD EPYC, Intel Xeon).", "r²SCAN single point, in our DFT code, 7 runs (109 to 126 atoms): 60 to 83 s each on one H100.", "r²SCAN single point, in our DFT code, 7 runs (60 to 77 atoms): 986 to 4,015 s each on 16 vCPUs (AMD EPYC, Intel Xeon, Intel Xeon 6975P-C).", "r²SCAN relaxation of one of the parted halves, in our DFT code, 3 runs (109 to 126 atoms): 35 to 49 s each on one H100.", "PBEsol relaxation of a bulk crystal, in our DFT code (1 atoms): 4 s on 8 vCPUs (AMD EPYC).", "PBEsol single point, in our DFT code, 4 runs (126 to 186 atoms): 32 to 63 s each on one H100.", "RPBE relaxation of a bulk crystal, in our DFT code (1 atoms): 5 s on 8 vCPUs (AMD EPYC).", "RPBE single point, in our DFT code, 4 runs (126 to 186 atoms): 33 to 53 s each on one H100.", "r²SCAN relaxation of one of the parted halves, in our DFT code, 3 runs (60 to 77 atoms): 103 to 1,065 s each on 16 vCPUs (AMD EPYC, Intel Xeon).", "PBEsol single point, in our DFT code, 3 runs (60 atoms): 383 to 752 s each on 16 vCPUs (AMD EPYC, Intel Xeon).", "RPBE single point, in our DFT code, 3 runs (60 atoms): 374 to 2,131 s each on 16 vCPUs (AMD EPYC, Intel Xeon).", "r²SCAN transmission in our DFT code, 3 runs (306 atoms): 140 to 147 s each on one H100.", "PBEsol transmission in our DFT code (306 atoms): 147 s on one H100.", "LAK transmission in our DFT code (306 atoms): 217 s on one H100.", "PBEsol+SOC transmission in our DFT code (306 atoms): 1,228 s on one H100."]}